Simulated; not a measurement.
{"formula": "Gd2YMg3RhIr2", "space_group": "Amm2", "property": "magnetic ground state among collinear orders", "method": {"name": "r²SCAN", "program": "dft", "known_error": "On compounds whose moments are Gd's in our tests, it told rightly whether a magnet has a net moment or is an antiferromagnet in 74 of 88, and gave a net moment to 14 of the 68 antiferromagnets. Its competing phases and elements may have used any of our builds. Put on one zero, their energies agreed within 0.13 meV per atom in nine of ten, but about one magnetic run in fifty ended in another state."}, "notes": ["The moments are spins alone, and a site's is that within a sphere whose radius is about 0.4 of its atom's shortest bond.", "The values with spin–orbit coupling rest on a further run, with no atom moved and the spins started along c. All the others leave it out.", "r²SCAN can choose the wrong magnetic order in a metal."], "caution": "Some of these results are doubtful; see the notes after them.", "values": {"magnetic_order": "antiferromagnetic", "kind_of_order_is_decided_in_this_method": true, "net_moment_μB_per_formula_unit": 0.0, "site_moments_μB": {"Gd": [7.1, -7.1]}, "with_spin_orbit": {"sizes_of_spin_moments_μB": {"Gd": 7.07}}, "without_it_on_the_same_k_points": {"sizes_of_spin_moments_μB": {"Gd": 7.1}}, "list_of_orders": [{"order": "the ground state's order (spins opposed in all of the Gd–Gd pairs at 3.79 Å, all at 4.06 Å and all at 5.22 Å)", "energy_meV_per_magnetic_atom": -11.7}, {"order": "spins opposed in all of the Gd–Gd pairs at 3.79 Å, all at 4.06 Å and none at 5.22 Å", "energy_meV_per_magnetic_atom": -3.1}, {"order": "spins opposed in none of the Gd–Gd pairs at 3.79 Å, all at 4.06 Å and none at 5.22 Å", "energy_meV_per_magnetic_atom": -1.2}, {"order": "parallel spins", "energy_meV_per_magnetic_atom": 0}]}, "structure": {"cell": {"a": 4.058, "b": 12.606, "c": 7.262}, "sites": [["Gd", "4d", 0, 0.2069, 0], ["Y", "2a", 0, 0, 0.3809], ["Mg", "2b", 0.5, 0, 0.0371], ["Mg", "4e", 0.5, 0.121, 0.6712], ["Rh", "2a", 0, 0, 0.7929], ["Ir", "4e", 0.5, 0.1663, 0.2928]], "relaxed_in": "r²SCAN", "starting_structure": "a calculated one from the Open Quantum Materials Database"}, "ground_state": {"method": "r²SCAN", "program": "dft", "energy_above_hull_meV_per_atom": 0}, "notes_on_the_results": {"notes": ["By their coarse meshes of k-points, the list's energies can be several meV off.", "Spins are opposed in all of the Gd–Gd pairs at 3.79 Å and in all at 4.06 Å.", "This is the lowest state found from eight collinear starts. The list's distances and energies, per Gd, are from rougher runs with fewer k-points, on the structure relaxed from parallel spins. With the full k-points, and relaxed only where that promised a gain, this state lies 10.1 meV per Gd below parallel spins. Relaxing this order promised next to no gain, so its structure is the one to which the parallel start relaxed. The list leaves out further states, from +1.5 up."]}}